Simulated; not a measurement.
{"formula": "CaHfRuO6", "space_group": "P-31c", "property": "orbital make-up of the electronic states", "method": {"name": "r²SCAN, with Löwdin's projections of the states", "program": "our DFT code", "known_error": "In our tests on 61 crystals, our DFT code and VASP agreed within 0.05 eV on a centre and 1 point on a share nine times in ten, but another choice of orbitals often changes a share by 10 to 60% of itself, and typically moves a centre by 0.1 eV, or by 0.3 for an early metal's d and 0.7 for a metal's p."}, "notes": ["Our DFT code projects the states on free atoms' orbitals, made orthogonal by Löwdin's method, and our own script averages over energy, so counts and shares are approximate.", "A shell's centre is the mean energy of the middle 80% of its filled states, over all its element's atoms, and its marks are the means around their 10% and 90% points. Its count includes its share of the bonds, so a formally empty shell has one too.", "What a shell has below the lowest energy that is counted, as in the 2s bands of N, O and F, is left out, so its count can be short.", "Energies are from the Fermi level, and states are counted down to −12 eV. A shell may have gaps between its marks, so its centre is a mean and needn't be a level. Weight in a distant band can pull a mark far out, and the centre too.", "Densities of states are of both spins, and are converged to about 5%, except beside narrow peaks and in dips. Those at the Fermi level are averaged over about 0.1 eV, so beside a steep edge they take in its tail.", "The rest of the states lies in shells that aren't named, such as most elements' outer s, or in no orbital, as between the atoms. Most metals' empty p shells aren't projected on, so their neighbours' counts and shares take in part of that weight.", "The empty d shell of Ca is projected on for the shares, and not for the counts.", "The d shell of Ca is wide enough to take in part of the neighbours' states, so its weight at the Fermi level can be too high.", "These states are calculated without spin–orbit coupling, which would split Hf 5d.", "The remaining notes are on the crystal's structure and ground state.", "Without a U, r²SCAN can turn an insulating oxide or halide with moments into a metal.", "The magnetic orders were compared without spin–orbit coupling, which is strong on Ru, and can change which is lowest.", "r²SCAN can give a metal moments that are too large, or that the real one lacks, and can choose the wrong order."], "caution": "The crystal's structure or ground state is in some doubt; see the notes after the results.", "values": {"filled_shells": {"Hf 5d": {"electrons_per_atom": 1.7, "centre_eV": -3.75, "lower_mark_eV": -5.8, "upper_mark_eV": -1.6}, "Ru 4d": {"electrons_per_atom": 5.4, "centre_eV": -4.87, "lower_mark_eV": -6.1, "upper_mark_eV": -0.6}, "O 2p": {"electrons_per_atom": 4.9, "centre_eV": -2.8, "lower_mark_eV": -5.5, "upper_mark_eV": -1.1}}, "states_at_the_fermi_level_per_eV_per_atom": 0.47, "mean_states_per_eV_per_atom_in_ranges_from_the_fermi_level": {"−1.5 to 0 eV": 0.53, "−0.3 to 0 eV": 0.39, "0 to 0.3 eV": 0.37, "0 to 1.5 eV": 0.29}, "shares_at_the_fermi_level_percent": {"O 2p": 59, "Ru 4d": 36, "Hf 5d": 1, "Ca 3d": 1, "the rest": 3}, "states_at_the_fermi_level_per_eV_per_atom_of_its_element": {"Ca 3d": 0.043, "Hf 5d": 0.054, "Ru 4d": 1.51, "O 2p": 0.42}}, "structure": {"cell": {"a": 5.278, "c": 9.804}, "sites": [["Ca", "2b", 0, 0, 0], ["Hf", "2c", "1/3", "2/3", 0.25], ["Ru", "2d", "2/3", "1/3", 0.25], ["O", "12i", 0.0222, 0.3759, 0.6407]], "relaxed_in": "r²SCAN", "starting_structure": "a calculated one from the Alexandria database"}, "ground_state": {"method": "r²SCAN", "program": "our DFT code", "energy_above_hull_meV_per_atom": 115, "magnetic_order": "ferromagnetic"}, "notes_on_the_results": {"notes": ["Within 1.5 eV of the Fermi level the density of states, per eV and atom and averaged over about 0.1 eV, is highest (1.42) at the lower end of that range. Unaveraged, it is under 0.002, as in a gap or a very light band, from about +0.33 to +0.68 eV.", "The remaining notes are on the crystal's structure and ground state.", "The Ru ions lie on a symmetry axis and, by a rough count from the net moment, may have their d level partly filled. Uniform strains that split it led to no clearly lower state, but no run started from a Jahn–Teller distortion that alternates from ion to ion. So r²SCAN could have missed a gap that needs such a distortion, or an order of the orbitals or charges."]}, "run_times": {"this_property": ["Our DFT code, r²SCAN single point with density of states, 2 runs (18 atoms, 256 k-points, 1,575-point k-mesh for the density of states, spin-polarised): 55 to 62 s each on 16 vCPUs (AMD EPYC).", "Of these, the runs added for the analysis of the shells (methods run: r²SCAN) used 17 vCPU-minutes.", "Of these, the runs added for the analysis of the Fermi level (methods run: r²SCAN) used 15 vCPU-minutes.", "A calculation may also rest on runs that weren't added for it."]}}